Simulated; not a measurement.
{"formula": "Fe2PdPt8", "space_group": "C2/m", "property": "Bader charges", "method": {"name": "r²SCAN, with Bader's analysis of the density", "program": "our DFT code", "known_error": "In our tests on over 100 crystals, our DFT code's and VASP's mean charges of an element differed by 0.01 e in the median, and by about 0.3 e at most, in perchlorates, where our DFT code's match a calculation with all the electrons."}, "notes": ["Sites are numbered by element in the order of the structure's list, and are given only where an element's atoms differ by 0.05 e or more.", "A Bader charge is not an oxidation state: in a salt it's usually smaller, and in an alloy it also counts how the atoms share the space.", "Our own script averages the atoms' charges, and gives any maximum of the density on a bond between two like atoms of a non-metal or metalloid to those atoms.", "Electrons between the atoms, as in an electride, count as an atom's unless the density has a maximum there.", "The values leave out spin–orbit coupling.", "The remaining notes are on the crystal's structure and ground state.", "r²SCAN puts the magnetic metals Cr, Fe and Co too low in energy beside many of their compounds, so one that has been made can seem unstable, most of all where that element is among its competing phases.", "r²SCAN can give a metal moments that are too large, or that the real one lacks, and can choose the wrong order."], "values": {"mean_charges_e": {"Fe": 0.99, "Pd": 0.13, "Pt": -0.26}, "charges_of_unlike_sites_e": {"Pt1": -0.29, "Pt2": -0.26, "Pt3": -0.33, "Pt4": -0.17}, "mean_basin_volumes_Å3": {"Fe": 9.4, "Pd": 14.0, "Pt": 16.3}}, "structure": {"cell": {"a": 14.015, "b": 3.894, "c": 6.228, "beta": 106.2}, "sites": [["Fe", "4i", 0.2739, 0, 0.3509], ["Pd", "2a", 0, 0, 0], ["Pt", "4i", 0.0991, 0, 0.462], ["Pt", "4i", 0.1822, 0, 0.9149], ["Pt", "4i", 0.3555, 0, 0.7945], ["Pt", "4i", 0.4521, 0, 0.2736]], "relaxed_in": "r²SCAN", "starting_structure": "a calculated one from the Alexandria database"}, "ground_state": {"method": "r²SCAN", "program": "our DFT code", "energy_above_hull_meV_per_atom": 31, "magnetic_order": "ferromagnetic"}, "run_times": {"this_property": ["Our DFT code, r²SCAN single point with Bader charges (11 atoms, 588 k-points, spin-polarised): 49 s on 16 vCPUs (AMD EPYC)."]}}